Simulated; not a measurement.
{"formula": "Cs6Au2O", "space_group": "P2_1/c", "property": "Bader charges", "method": {"name": "r²SCAN, with Bader's analysis of the density", "program": "our DFT code", "known_error": "In our tests on over 100 crystals, our DFT code's and VASP's mean charges of an element differed by 0.01 e in the median, and by about 0.3 e at most, in perchlorates, where our DFT code's match a calculation with all the electrons."}, "notes": ["Sites are numbered by element in the order of the structure's list, and are given only where an element's atoms differ by 0.05 e or more.", "A Bader charge is not an oxidation state: in a salt it's usually smaller, and in an alloy it also counts how the atoms share the space.", "Our own script averages the atoms' charges, and gives any maximum of the density on a bond between two like atoms of a non-metal or metalloid to those atoms.", "The values leave out spin–orbit coupling."], "caution": "Some of these results are doubtful; see the notes after them.", "values": {"mean_charges_e": null}, "structure": {"cell": {"a": 8.317, "b": 9.371, "c": 13.923, "beta": 124.64}, "sites": [["Cs", "4e", 0.1212, 0.0359, 0.2342], ["Cs", "4e", 0.2017, 0.7212, 0.0586], ["Cs", "4e", 0.3384, 0.148, 0.0507], ["Au", "4e", 0.2882, 0.1022, 0.7495], ["O", "2a", 0, 0, 0]], "relaxed_in": "r²SCAN", "starting_structure": "a calculated one from the Alexandria database"}, "ground_state": {"method": "r²SCAN", "program": "our DFT code", "energy_above_hull_meV_per_atom": 29, "magnetic_order": "ferromagnetic", "kind_of_order_is_decided_in_this_method": false}, "notes_on_the_results": {"notes": ["A run for this analysis departs from the ground state's: a moment differs by 1.43 μB. So one of the two isn't converged, or they are in different states. For that reason its figures, which follow, don't count as the crystal's values.", "Bader charges, in e, as each element's mean: Cs +0.60, Au −1.05 and O −1.45.", "The density has maxima away from the nuclei, whose 0.06 electrons per formula unit belong to no atom.", "Where an element's atoms differ, their charges by site are: Cs1 +0.54, Cs2 +0.63 and Cs3 +0.64.", "The atoms' regions have mean volumes, in Å³, of: Cs 51.3, Au 57.6 and O 19.4.", "The remaining notes are on the crystal's structure and ground state.", "The magnetic order is undecided, since a rougher run with opposed spins, which are slight within the atomic spheres, ended near or below parallel spins and wasn't followed up. DFT often gives a metal weak moments that the real one lacks, so this one's may not be real."]}, "run_times": {"this_property": ["Our DFT code, r²SCAN single point with Bader charges (18 atoms, 120 k-points, spin-polarised): 10 min on 32 vCPUs (Intel Xeon)."]}}